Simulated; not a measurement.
{"subject": "Diffusion of Cl along the (11-24)[1-100] symmetric tilt boundary of Ru (hcp)", "series": ["Solutes and the host's own atoms diffusing along the (11-24)[1-100] symmetric tilt boundary of Ru (hcp), in which the moving element changes", "Diffusion of Cl along grain boundaries of Ru (hcp), in which the boundary changes", "Diffusion of Cl along the (11-24)[1-100] symmetric tilt boundary of metals, in which the host changes"], "method": "Plane-wave PAW r²SCAN, at a cutoff of 450 eV, with no spin–orbit coupling, zero-point energy, tunnelling or entropy. The periodic cell has 120 sites and one defect, 8.3 Å from its images. Its size is fixed, as are the atoms at its second boundary, 12.9 Å away. The perfect crystal's cell has 96 sites, and meshes that are about as dense. A learned potential proposed the defect's forms and the hops between them, some of several atoms at once, within about 4.5 Å of the boundary. An optimiser of ours then relaxed on r²SCAN's forces the forms that might be lowest, and the forms and saddles of the lowest routes, aiming at 0.03 eV/Å, on 6 k-points and with a Gaussian smearing of 0.25 eV. Those runs had no spin. It passed by those of the host's hops that the potential, corrected by the case's DFT results, put about 0.3 eV or more under their route's top. Hops in which atoms pass from site to site in a ring round the cell were left out. Each relaxed hop was traced from end to end, in steps that move no atom by more than about 1 Å, so a short one may have no points but its ends and its top. No frequencies were calculated. Each energy is a single point on 34 k-points, with a search for lower electronic states, extrapolated from a smearing of 0.15 eV. There the program solves a few k-points and interpolates to the rest, and the search's trials take a coarser mesh. The other methods are such single points on r²SCAN's deciding structures, on 34 k-points, scaled to their own volume of Ru: PBEsol (390 eV, lengths × 0.9954) and RPBE (390 eV, lengths × 1.0116). Lengths, charges and moments are r²SCAN's. A route is a chain of hops that carries Cl on without end, at least partly along the named direction, and its migration barrier is its highest point over that defect's lowest form. A guest and its vacancy or extra atom travel together, within about half the cell's width, so routes on which they part are left out. Each activation energy counts from the lowest state in its own cell, so where the boundary binds the mover it can have a higher one than the crystal and still carry more. An activation energy adds the cost of forming that defect from the lowest state of Cl in the same cell, with the host's atoms taken from or given to the perfect crystal.", "known_errors": "In random cases without a gap, a second search, twice as hard and on another potential, changed the easiest direction's value by 0.03 eV on average (2% of the mean value), and by over 0.1 eV in 4 of 32, and the other direction's by 0.02 eV on average (1% of the mean value), and by over 0.1 eV in 3 of 32. In tests, mostly of metals' grain boundaries, a new search in a cell of about twice the area changed the easiest direction's value by 0.15 eV on average (8% of the mean value), and by over 0.1 eV in 7 of 12, and the other direction's by 0.13 eV on average (6% of the mean value), and by over 0.1 eV in 3 of 11. One ordered boundary or interface at 0 K isn't a real one, which is more disordered and has many routes.", "lab_check": "This sort missed its lab check, of activation energies in metals. Differences between guests in one metal were off by 0.41 eV, or 148% of their measured size. Differences between metals' self-diffusion were off by 0.50 eV, or 54% of their measured size. Most guests' measurements are of the triple product, which includes segregation, and were compared with the route's top over the guest in the perfect crystal. The median of three of our higher-energy boundaries stood for a polycrystal. Each was taken in its easiest direction, though a real polycrystal needs the harder ones too.", "clean_boundary": {"method": "r²SCAN", "crystal": "hcp", "disorientation_deg": 76.47, "energy_J_m2": 1.985, "excess_volume_A": 0.33, "work_of_separation_J_m2": 5.03, "roomiest_hole_radius_A": 2.19, "roomiest_hole_radius_in_the_bulk_A": 1.89, "repeat_in_coincidence_cells": 1, "found_by": "A search of 1,062 trials on interatomic potentials, ranked by the learned PET-MAD, varied the grains' slide, the boundary's number of atoms and its repeat, at the crystal's composition. r²SCAN relaxed the lowest candidates, and this is the lowest of those that ended soundly, or the simplest that ties with it."}, "in_the_perfect_crystal": [{"defect": "Cl on a site", "searched": {"PET-MAD": {"starts": 5, "forms": 1}, "r²SCAN": {"forms": 1}}, "forms": [{"form": "A", "Cl": {"neighbours_A": {"Ru": [2.31, 2.31, 2.31]}, "next_atom_beyond_those_A": 2.82, "Voronoi_volume_A3": 14.2, "from_the_nearest_Ru_site_A": 0.53, "Bader_charge_e": -0.48}, "over_the_lowest_form_eV": {"r²SCAN": 0.0}}], "lowest_form_over_the_lowest_state_of_Cl_here_eV": {"r²SCAN": 0.0, "PBEsol": 0.0, "RPBE": 0.0}}, {"defect": "Cl in place of Ru, with one Ru vacancy", "searched": {"PET-MAD": {"starts": 40, "forms": 15, "paths": 61}, "r²SCAN": {"forms": 2, "paths": 2, "further_tops_looked_at": 4}}, "forms": [{"form": "A", "Cl": {"neighbours_A": {"Ru": [2.37, 2.37, 2.37, 2.37]}, "next_atom_beyond_those_A": 3.05, "Voronoi_volume_A3": 17.1, "from_the_nearest_Ru_site_A": 1.31, "Bader_charge_e": -0.52}, "emptiest_Ru_site_before_it_was_emptied": {"neighbours_A": {"Ru": [2.64, 2.64, 2.64, 2.64, 2.64, 2.64, 2.7, 2.7, 2.7, 2.7, 2.7, 2.7]}, "next_atom_beyond_those_A": 3.78, "Voronoi_volume_A3": 13.5}, "nearest_atom_to_that_site_now_A": 1.33, "Cl_to_that_A": 1.33, "over_the_lowest_form_eV": {"r²SCAN": 0.0}}, {"form": "B", "Cl": {"neighbours_A": {"Ru": [2.34, 2.34, 2.34, 2.51, 2.96, 2.96, 2.97, 2.97]}, "next_atom_beyond_those_A": 3.54, "Voronoi_volume_A3": 16.9, "from_the_nearest_Ru_site_A": 1.35, "Bader_charge_e": -0.53}, "emptiest_Ru_site_before_it_was_emptied": {"neighbours_A": {"Ru": [2.64, 2.64, 2.64, 2.64, 2.64, 2.64, 2.7, 2.7, 2.7, 2.7, 2.7, 2.7]}, "next_atom_beyond_those_A": 3.78, "Voronoi_volume_A3": 13.5}, "nearest_atom_to_that_site_now_A": 1.35, "Cl_to_that_A": 1.35, "over_the_lowest_form_eV": {"r²SCAN": 0.09}}], "lowest_form_over_the_lowest_state_of_Cl_here_eV": {"r²SCAN": 1.2, "PBEsol": 1.57, "RPBE": 1.21}, "main_hops": [{"hop": 1, "between_forms": ["B", "B"], "atoms_that_move_A": [["Ru", 2.81], ["Cl", 1.24]], "Cl_at_the_top": {"neighbours_A": {"Ru": [2.3, 2.39, 2.39, 2.4, 2.4, 2.79, 2.81, 2.9, 2.9, 2.9, 2.9]}, "next_atom_beyond_those_A": 3.6, "Voronoi_volume_A3": 12.8, "Bader_charge_e": -0.57}, "top_over_its_two_ends_eV": {"r²SCAN": [2.84, 2.84]}, "top_over_the_lowest_form_eV": {"r²SCAN": 2.93}}, {"hop": 2, "between_forms": ["A", "B"], "atoms_that_move_A": [["Ru", 2.73], ["Cl", 1.34]], "Cl_at_the_top": {"neighbours_A": {"Ru": [2.33, 2.4, 2.42, 2.44, 2.46]}, "next_atom_beyond_those_A": 2.76, "Voronoi_volume_A3": 13.5, "Bader_charge_e": -0.55}, "top_over_its_two_ends_eV": {"r²SCAN": [2.97, 2.88]}, "top_over_the_lowest_form_eV": {"r²SCAN": 2.97}}], "lowest_route_in_any_direction": {"hops_in_a_repeat": 3, "repeat_A": 2.7, "highest_hop": 2, "migration_barrier_eV": {"r²SCAN": 2.97, "PBEsol": 2.86, "RPBE": 2.73}}}, {"defect": "Cl as an interstitial, or on a site beside an interstitial Ru atom", "searched": {"PET-MAD": {"starts": 57, "forms": 6, "paths": 45}, "r²SCAN": {"forms": 2, "paths": 1}}, "forms": [{"form": "A", "Cl": {"neighbours_A": {"Ru": [2.11, 2.11, 2.11, 2.18, 2.18, 2.18]}, "next_atom_beyond_those_A": 3.3, "Voronoi_volume_A3": 9.9, "from_the_nearest_Ru_site_A": 1.81, "Bader_charge_e": -0.65}, "over_the_lowest_form_eV": {"r²SCAN": 0.0}}, {"form": "B", "Cl": {"neighbours_A": {"Ru": [2.04, 2.06, 2.06, 2.06]}, "next_atom_beyond_those_A": 2.77, "Voronoi_volume_A3": 11.5, "from_the_nearest_Ru_site_A": 1.51, "Bader_charge_e": -0.51}, "over_the_lowest_form_eV": {"r²SCAN": 0.1}}], "lowest_form_over_the_lowest_state_of_Cl_here_eV": {"r²SCAN": 3.12, "PBEsol": 3.12, "RPBE": 3.0}, "main_hops": [{"hop": 1, "between_forms": ["A", "B"], "atoms_that_move_A": [["Cl", 1.67]], "Cl_at_the_top": {"neighbours_A": {"Ru": [2.03, 2.03, 2.03]}, "next_atom_beyond_those_A": 2.45, "Voronoi_volume_A3": 10.7, "Bader_charge_e": -0.61}, "top_over_its_two_ends_eV": {"r²SCAN": [0.89, 0.79]}, "top_over_the_lowest_form_eV": {"r²SCAN": 0.89}}], "lowest_route_in_any_direction": {"hops_in_a_repeat": 2, "repeat_A": 2.7, "highest_hop": 1, "migration_barrier_eV": {"r²SCAN": 0.89, "PBEsol": 0.96, "RPBE": 0.82}}}], "at_the_boundary": [{"defect": "Cl on a site", "searched": {"PET-MAD": {"starts": 22, "forms": 6}, "r²SCAN": {"forms": 1}}, "forms": [{"form": "A", "Cl": {"height_A": 1.24, "neighbours_A": {"Ru": [2.31, 2.34, 2.4, 2.47, 2.59, 2.73]}, "next_atom_beyond_those_A": 2.92, "Voronoi_volume_A3": 14.4, "from_the_nearest_Ru_site_A": 0.4, "Bader_charge_e": -0.56}, "over_the_lowest_form_eV": {"r²SCAN": 0.0}}], "lowest_form_over_the_lowest_state_of_Cl_here_eV": {"r²SCAN": 0.0, "PBEsol": 0.0, "RPBE": 0.0}}, {"defect": "Cl in place of Ru, with one Ru vacancy", "searched": {"PET-MAD": {"starts": 194, "forms": 172, "paths": 1028}, "r²SCAN": {"forms": 26, "paths": 22, "further_tops_looked_at": 22}}, "forms": [{"form": "A", "Cl": {"height_A": 0.0, "neighbours_A": {"Ru": [2.38, 2.46, 2.46, 2.55]}, "next_atom_beyond_those_A": 3.2, "Voronoi_volume_A3": 18.6, "from_the_nearest_Ru_site_A": 1.45, "Bader_charge_e": -0.49}, "emptiest_Ru_site_before_it_was_emptied": {"height_A": 1.16, "neighbours_A": {"Ru": [2.32, 2.52, 2.55, 2.57, 2.61, 2.63, 2.64, 2.79, 2.8, 2.83]}, "next_atom_beyond_those_A": 3.63, "Voronoi_volume_A3": 14.0}, "nearest_atom_to_that_site_now_A": 1.45, "Cl_to_that_A": 1.45, "over_the_lowest_form_eV": {"r²SCAN": 0.0}}, {"form": "B", "Cl": {"height_A": 0.0, "neighbours_A": {"Ru": [2.39, 2.49, 2.61]}, "next_atom_beyond_those_A": 3.09, "Voronoi_volume_A3": 18.8, "from_the_nearest_Ru_site_A": 1.17, "Bader_charge_e": -0.51}, "emptiest_Ru_site_before_it_was_emptied": {"height_A": 1.16, "neighbours_A": {"Ru": [2.32, 2.52, 2.55, 2.57, 2.61, 2.63, 2.64, 2.79, 2.8, 2.83]}, "next_atom_beyond_those_A": 3.63, "Voronoi_volume_A3": 14.0}, "nearest_atom_to_that_site_now_A": 1.17, "Cl_to_that_A": 1.17, "over_the_lowest_form_eV": {"r²SCAN": 0.04}}, {"form": "C", "Cl": {"height_A": 0.49, "neighbours_A": {"Ru": [2.28, 2.36, 2.38]}, "next_atom_beyond_those_A": 2.91, "Voronoi_volume_A3": 18.2, "from_the_nearest_Ru_site_A": 1.11, "Bader_charge_e": -0.52}, "emptiest_Ru_site_before_it_was_emptied": {"height_A": 1.16, "neighbours_A": {"Ru": [2.32, 2.52, 2.55, 2.57, 2.61, 2.63, 2.64, 2.79, 2.8, 2.83]}, "next_atom_beyond_those_A": 3.63, "Voronoi_volume_A3": 14.0}, "nearest_atom_to_that_site_now_A": 1.69, "Cl_to_that_A": 1.69, "over_the_lowest_form_eV": {"r²SCAN": 0.07}}, {"form": "D", "Cl": {"height_A": 0.38, "neighbours_A": {"Ru": [2.29, 2.31, 2.48, 2.73]}, "next_atom_beyond_those_A": 3.18, "Voronoi_volume_A3": 18.7, "from_the_nearest_Ru_site_A": 1.04, "Bader_charge_e": -0.51}, "emptiest_Ru_site_before_it_was_emptied": {"height_A": 1.16, "neighbours_A": {"Ru": [2.32, 2.52, 2.55, 2.57, 2.61, 2.63, 2.64, 2.79, 2.8, 2.83]}, "next_atom_beyond_those_A": 3.63, "Voronoi_volume_A3": 14.0}, "nearest_atom_to_that_site_now_A": 1.82, "Cl_to_that_A": 1.82, "over_the_lowest_form_eV": {"r²SCAN": 0.18}}, {"form": "E", "Cl": {"height_A": 0.5, "neighbours_A": {"Ru": [2.4, 2.48, 2.48, 2.5]}, "next_atom_beyond_those_A": 2.94, "Voronoi_volume_A3": 18.8, "from_the_nearest_Ru_site_A": 1.39, "Bader_charge_e": -0.51}, "emptiest_Ru_site_before_it_was_emptied": {"height_A": 0.0, "neighbours_A": {"Ru": [2.68, 2.68, 2.74, 2.74, 2.75, 2.75, 2.79, 2.79, 2.8, 2.8, 2.83, 2.83]}, "next_atom_beyond_those_A": 3.77, "Voronoi_volume_A3": 15.5}, "nearest_atom_to_that_site_now_A": 1.64, "Cl_to_that_A": 1.64, "over_the_lowest_form_eV": {"r²SCAN": 1.12}}, {"form": "F", "Cl": {"height_A": 0.19, "neighbours_A": {"Ru": [2.18, 2.19, 2.28, 2.29]}, "next_atom_beyond_those_A": 2.75, "Voronoi_volume_A3": 14.1, "from_the_nearest_Ru_site_A": 1.76, "Bader_charge_e": -0.54}, "emptiest_Ru_site_before_it_was_emptied": {"height_A": 1.16, "neighbours_A": {"Ru": [2.32, 2.52, 2.55, 2.57, 2.61, 2.63, 2.64, 2.79, 2.8, 2.83]}, "next_atom_beyond_those_A": 3.63, "Voronoi_volume_A3": 14.0}, "nearest_atom_to_that_site_now_A": 2.07, "Cl_to_that_A": 4.3, "over_the_lowest_form_eV": {"r²SCAN": 1.65}}], "lowest_form_over_the_lowest_state_of_Cl_here_eV": {"r²SCAN": 0.52, "PBEsol": 0.8, "RPBE": 0.45}, "main_hops": [{"hop": 1, "between_forms": ["F", "D"], "atoms_that_move_A": [["Ru", 2.58], ["Cl", 1.19]], "Cl_at_the_top": {"height_A": 0.18, "neighbours_A": {"Ru": [2.26, 2.28, 2.3, 2.34]}, "next_atom_beyond_those_A": 2.9, "Voronoi_volume_A3": 16.1, "Bader_charge_e": -0.53}, "top_over_its_two_ends_eV": {"r²SCAN": [0.23, 1.7]}, "top_over_the_lowest_form_eV": {"r²SCAN": 1.88}}, {"hop": 2, "between_forms": ["E", "C"], "atoms_that_move_A": [["Ru", 2.74], ["Cl", 1.38]], "Cl_at_the_top": {"height_A": 0.53, "neighbours_A": {"Ru": [2.29, 2.32, 2.44]}, "next_atom_beyond_those_A": 2.74, "Voronoi_volume_A3": 16.5, "Bader_charge_e": -0.52}, "top_over_its_two_ends_eV": {"r²SCAN": [1.0, 2.05]}, "top_over_the_lowest_form_eV": {"r²SCAN": 2.12}}], "lowest_route_along_[1-100]": {"hops_in_a_repeat": 25, "repeat_A": {"[1-100]": 4.68, "[22-4-3]": 0.0}, "highest_hop": 2, "migration_barrier_eV": {"r²SCAN": 2.12, "PBEsol": 2.2, "RPBE": 2.0}}, "lowest_route_along_[22-4-3]": {"hops_in_a_repeat": 16, "repeat_A": {"[1-100]": 0.0, "[22-4-3]": 6.89}, "highest_hop": 1, "migration_barrier_eV": {"r²SCAN": 1.88, "PBEsol": 1.97, "RPBE": 1.82}}}, {"defect": "Cl as an interstitial, or on a site beside an interstitial Ru atom", "searched": {"PET-MAD": {"starts": 132, "forms": 42, "paths": 1103}, "r²SCAN": {"forms": 11, "paths": 18, "further_tops_looked_at": 32}}, "forms": [{"form": "A", "Cl": {"height_A": 0.0, "neighbours_A": {"Ru": [2.19, 2.19, 2.22, 2.31, 2.31]}, "next_atom_beyond_those_A": 2.95, "Voronoi_volume_A3": 12.3, "from_the_nearest_Ru_site_A": 1.92, "Bader_charge_e": -0.57}, "over_the_lowest_form_eV": {"r²SCAN": 0.0}}, {"form": "B", "Cl": {"height_A": 0.0, "neighbours_A": {"Ru": [2.31, 2.31, 2.33, 2.36, 2.36, 2.6]}, "next_atom_beyond_those_A": 3.46, "Voronoi_volume_A3": 14.4, "from_the_nearest_Ru_site_A": 1.76, "Bader_charge_e": -0.57}, "Ru_atom_farthest_off_a_site": {"height_A": 0.0, "neighbours_A": {"Ru": [2.37, 2.37, 2.6, 2.61, 2.64, 2.64, 2.66], "Cl": [2.6]}, "next_atom_beyond_those_A": 3.02, "Voronoi_volume_A3": 14.5, "from_the_nearest_Ru_site_A": 2.0}, "Cl_to_that_A": 2.6, "host_atoms_well_off_their_sites": 2, "over_the_lowest_form_eV": {"r²SCAN": 0.03}}, {"form": "C", "Cl": {"height_A": 0.0, "neighbours_A": {"Ru": [2.21, 2.21, 2.22, 2.35, 2.35]}, "next_atom_beyond_those_A": 2.93, "Voronoi_volume_A3": 13.3, "from_the_nearest_Ru_site_A": 1.57, "Bader_charge_e": -0.56}, "over_the_lowest_form_eV": {"r²SCAN": 0.19}}, {"form": "D", "Cl": {"height_A": 1.02, "neighbours_A": {"Ru": [2.3, 2.3, 2.32, 2.38, 2.57, 2.77]}, "next_atom_beyond_those_A": 3.03, "Voronoi_volume_A3": 14.4, "from_the_nearest_Ru_site_A": 0.83, "Bader_charge_e": -0.54}, "Ru_atom_farthest_off_a_site": {"height_A": 0.15, "neighbours_A": {"Ru": [2.3, 2.43, 2.44, 2.49, 2.52, 2.54, 2.62, 2.79], "Cl": [2.77]}, "next_atom_beyond_those_A": 2.97, "Voronoi_volume_A3": 12.8, "from_the_nearest_Ru_site_A": 1.98}, "Cl_to_that_A": 2.77, "host_atoms_well_off_their_sites": 1, "over_the_lowest_form_eV": {"r²SCAN": 0.3}}, {"form": "E", "Cl": {"height_A": 0.0, "neighbours_A": {"Ru": [2.21, 2.23, 2.23, 2.37, 2.37, 2.41]}, "next_atom_beyond_those_A": 3.13, "Voronoi_volume_A3": 12.8, "from_the_nearest_Ru_site_A": 1.49, "Bader_charge_e": -0.6}, "host_atoms_well_off_their_sites": 1, "over_the_lowest_form_eV": {"r²SCAN": 0.41}}, {"form": "F", "Cl": {"height_A": 0.0, "neighbours_A": {"Ru": [2.4, 2.4, 2.43, 2.43]}, "next_atom_beyond_those_A": 2.84, "Voronoi_volume_A3": 16.1, "from_the_nearest_Ru_site_A": 0.81, "Bader_charge_e": -0.51}, "Ru_atom_farthest_off_a_site": {"height_A": 0.0, "neighbours_A": {"Ru": [2.41, 2.41, 2.41, 2.41, 2.49, 2.49, 2.7, 2.9, 3.03, 3.03], "Cl": [2.84]}, "next_atom_beyond_those_A": 3.91, "Voronoi_volume_A3": 12.9, "from_the_nearest_Ru_site_A": 2.17}, "Cl_to_that_A": 2.84, "host_atoms_well_off_their_sites": 1, "over_the_lowest_form_eV": {"r²SCAN": 0.69}}], "lowest_form_over_the_lowest_state_of_Cl_here_eV": {"r²SCAN": 0.67, "PBEsol": 0.61, "RPBE": 0.65}, "main_hops": [{"hop": 1, "between_forms": ["F", "E"], "atoms_that_move_A": [["Cl", 1.61], ["Ru", 1.37]], "Cl_at_the_top": {"height_A": 0.0, "neighbours_A": {"Ru": [2.29, 2.32, 2.32, 2.5, 2.51]}, "next_atom_beyond_those_A": 2.97, "Voronoi_volume_A3": 14.6, "Bader_charge_e": -0.53}, "top_over_its_two_ends_eV": {"r²SCAN": [0.13, 0.42]}, "top_over_the_lowest_form_eV": {"r²SCAN": 0.83}}, {"hop": 2, "between_forms": ["F", "C"], "atoms_that_move_A": [["Ru", 1.51]], "Ru_at_the_top": {"height_A": 0.0, "neighbours_A": {"Cl": [2.35], "Ru": [2.42, 2.42, 2.43, 2.43, 2.57, 2.57, 2.8, 2.8]}, "next_atom_beyond_those_A": 3.14, "Voronoi_volume_A3": 12.8, "Bader_charge_e": 0.09}, "top_over_its_two_ends_eV": {"r²SCAN": [0.24, 0.74]}, "top_over_the_lowest_form_eV": {"r²SCAN": 0.93}}, {"hop": 3, "between_forms": ["one that isn't listed", "D"], "atoms_that_move_A": [["Cl", 1.73]], "Cl_at_the_top": {"height_A": 0.37, "neighbours_A": {"Ru": [2.21, 2.24, 2.3, 2.39, 2.4, 2.63]}, "next_atom_beyond_those_A": 3.07, "Voronoi_volume_A3": 14.2, "Bader_charge_e": -0.58}, "top_over_the_lowest_form_eV": {"r²SCAN": 1.33}}, {"hop": 4, "between_forms": ["A", "one that isn't listed"], "atoms_that_move_A": [["Ru", 2.18], ["Cl", 1.66]], "Cl_at_the_top": {"height_A": 0.65, "neighbours_A": {"Ru": [2.25, 2.25, 2.3, 2.35, 2.37, 2.43]}, "next_atom_beyond_those_A": 2.97, "Voronoi_volume_A3": 12.6, "Bader_charge_e": -0.59}, "top_over_the_lowest_form_eV": {"r²SCAN": 1.35}}, {"hop": 5, "between_forms": ["B", "one that isn't listed"], "atoms_that_move_A": [["Ru", 1.48]], "Ru_at_the_top": {"height_A": 0.83, "neighbours_A": {"Cl": [2.23], "Ru": [2.42, 2.47, 2.6, 2.67, 2.71, 2.8]}, "next_atom_beyond_those_A": 3.09, "Voronoi_volume_A3": 15.1, "Bader_charge_e": 0.1}, "top_over_the_lowest_form_eV": {"r²SCAN": 1.35}}, {"hop": 6, "between_forms": ["D", "A"], "atoms_that_move_A": [["Cl", 2.56], ["Ru", 2.05]], "Cl_at_the_top": {"height_A": 0.45, "neighbours_A": {"Ru": [2.23, 2.23, 2.27, 2.28]}, "next_atom_beyond_those_A": 2.7, "Voronoi_volume_A3": 13.3, "Bader_charge_e": -0.55}, "top_over_its_two_ends_eV": {"r²SCAN": [1.12, 1.42]}, "top_over_the_lowest_form_eV": {"r²SCAN": 1.42}}], "lowest_route_along_[1-100]": {"hops_in_a_repeat": 10, "repeat_A": {"[1-100]": 4.68, "[22-4-3]": 6.89}, "highest_hop": 6, "migration_barrier_eV": {"r²SCAN": 1.42, "PBEsol": 1.49, "RPBE": 1.29}}, "lowest_route_along_[22-4-3]": {"hops_in_a_repeat": 6, "repeat_A": {"[1-100]": 0.0, "[22-4-3]": 6.89}, "highest_hop": 2, "migration_barrier_eV": {"r²SCAN": 0.93, "PBEsol": 1.11, "RPBE": 0.84}}}], "result": {"in the perfect crystal": {"carried_in_r²SCAN_by": "Cl as an interstitial, or on a site beside an interstitial Ru atom", "activation_energy_eV": {"r²SCAN": 4.01, "PBEsol": 4.08, "RPBE": 3.82}}, "along [1-100]": {"carried_in_r²SCAN_by": "Cl as an interstitial, or on a site beside an interstitial Ru atom", "activation_energy_eV": {"r²SCAN": 2.09, "PBEsol": 2.11, "RPBE": 1.94}}, "along [22-4-3]": {"carried_in_r²SCAN_by": "Cl as an interstitial, or on a site beside an interstitial Ru atom", "activation_energy_eV": {"r²SCAN": 1.6, "PBEsol": 1.72, "RPBE": 1.49}}, "segregation_energy_eV_negative_if_bound": {"r²SCAN": -1.88, "PBEsol": -1.93, "RPBE": -1.71}, "easiest_top_over_the_lowest_state_in_the_perfect_crystal_eV": {"r²SCAN": -0.28, "PBEsol": -0.21, "RPBE": -0.22}, "easiest_direction_less_the_perfect_crystal_eV": {"r²SCAN": -2.41, "PBEsol": -2.35, "RPBE": -2.33}, "agreement": "The methods agree on the sign. In r²SCAN, PBEsol and RPBE the activation energy is lower along the boundary. They span 0.08 eV, or 3% of the largest.", "with_the_segregation_energy_counted": {"about": "That difference plus the segregation energy is the change in the activation energy of the flux of Cl, while it's dilute and in equilibrium with the perfect crystal. A strongly bound one soon fills its sites, and then gains less.", "easiest_direction_less_the_perfect_crystal_eV": {"r²SCAN": -4.29, "PBEsol": -4.29, "RPBE": -4.04}, "agreement": "The methods agree on the sign. In r²SCAN, PBEsol and RPBE that flux has a lower activation energy along the boundary. They span 0.25 eV, or 6% of the largest."}, "log10_rates": {"about": "The common logarithm of (kT/h) exp(−E/kT), per second, with that activation energy as E. The prefactor is assumed, and entropies and correlation are left out, so it may be off by a few powers of ten.", "at_100_C": {"easiest direction": {"r²SCAN": -8.7, "PBEsol": -10.3, "RPBE": -7.2, "spread": 3.1}, "perfect crystal": {"r²SCAN": -41.3, "PBEsol": -42.2, "RPBE": -38.7, "spread": 3.5}}, "at_400_C": {"easiest direction": {"r²SCAN": 1.2, "PBEsol": 0.3, "RPBE": 2.0, "spread": 1.7}, "perfect crystal": {"r²SCAN": -16.9, "PBEsol": -17.4, "RPBE": -15.5, "spread": 1.9}}}}, "structures": {"of": "Cl as an interstitial, or on a site beside an interstitial Ru atom, at the boundary, relaxed in r²SCAN", "cell_A": [[4.6836, -6.8859, 0.0], [4.6836, 6.8859, 0.0], [0.0, 0.0, 25.7668]], "boundary_at_z_A": 12.88, "symbols": "Ru Ru Ru Ru Ru Ru Ru Ru Ru Ru Ru Ru Ru Ru Ru Ru Ru Ru Ru Ru Ru Ru Ru Ru Ru Ru Ru Ru Ru Ru Ru Ru Ru Ru Ru Ru Ru Ru Ru Ru Ru Ru Ru Ru Ru Ru Ru Ru Ru Ru Ru Ru Ru Ru Ru Ru Ru Ru Ru Ru Ru Ru Ru Ru Ru Ru Ru Ru Ru Ru Ru Ru Ru Ru Ru Ru Ru Ru Ru Ru Ru Ru Ru Ru Ru Ru Ru Ru Ru Ru Ru Ru Ru Ru Ru Ru Ru Ru Ru Ru Ru Ru Ru Ru Ru Ru Ru Ru Ru Ru Ru Ru Ru Ru Ru Ru Ru Ru Ru Ru Cl", "lowest_form_A": [[2.74, 0.72, 0.0], [4.29, 4.16, 0.0], [0.39, 1.71, 1.16], [1.95, 5.15, 1.16], [4.28, 6.17, 1.78], [2.75, 2.72, 1.78], [2.75, 2.72, 23.99], [4.28, 6.17, 23.99], [1.95, 5.15, 24.6], [0.39, 1.71, 24.6], [7.42, 0.72, 0.0], [8.97, 4.16, 0.0], [5.08, 1.71, 1.16], [6.63, 5.15, 1.16], [8.96, 6.17, 1.78], [7.43, 2.72, 1.78], [7.43, 2.72, 23.99], [8.96, 6.17, 23.99], [6.63, 5.15, 24.6], [5.08, 1.71, 24.6], [1.98, 0.39, 2.6], [0.36, 3.83, 2.6], [4.25, 1.44, 3.54], [2.77, 4.89, 3.54], [0.39, 5.95, 4.31], [1.95, 2.51, 4.31], [2.72, 0.12, 5.16], [4.3, 3.56, 5.16], [1.94, 4.63, 5.98], [0.4, 1.19, 5.98], [2.73, 2.25, 6.82], [4.29, 5.68, 6.83], [0.38, 3.3, 7.64], [1.96, 6.76, 7.64], [2.73, 4.36, 8.5], [4.28, 0.92, 8.47], [0.41, 5.43, 9.28], [1.9, 1.98, 9.25], [2.73, 6.5, 10.2], [4.32, 3.06, 10.16], [1.92, 4.17, 11.04], [0.39, 0.7, 11.03], [2.61, 1.81, 11.65], [4.29, 5.18, 11.68], [2.05, 6.09, 12.88], [0.42, 2.7, 12.88], [4.29, 5.18, 14.09], [2.61, 1.81, 14.12], [0.39, 0.7, 14.74], [1.93, 4.17, 14.73], [2.73, 6.5, 15.57], [4.32, 3.06, 15.61], [0.41, 5.43, 16.49], [1.9, 1.98, 16.52], [4.29, 0.92, 17.3], [2.73, 4.36, 17.27], [1.96, 6.76, 18.12], [0.38, 3.3, 18.12], [2.73, 2.25, 18.95], [4.29, 5.68, 18.94], [1.94, 4.64, 19.79], [0.4, 1.19, 19.79], [4.3, 3.56, 20.61], [2.72, 0.12, 20.61], [1.95, 2.51, 21.46], [0.39, 5.95, 21.46], [4.26, 1.44, 22.23], [2.77, 4.89, 22.23], [1.98, 0.39, 23.16], [0.36, 3.83, 23.16], [6.67, 0.39, 2.6], [5.04, 3.83, 2.6], [8.94, 1.45, 3.54], [7.45, 4.89, 3.54], [5.07, 5.95, 4.32], [6.64, 2.51, 4.31], [7.41, 0.12, 5.16], [8.98, 3.56, 5.16], [6.63, 4.63, 5.98], [5.08, 1.19, 5.97], [7.42, 2.24, 6.83], [8.98, 5.68, 6.82], [5.07, 3.31, 7.65], [6.64, 6.75, 7.65], [7.43, 4.38, 8.48], [8.98, 0.92, 8.49], [5.11, 5.43, 9.28], [6.62, 2.0, 9.28], [7.39, 6.48, 10.22], [9.0, 3.04, 10.21], [6.63, 4.15, 11.03], [5.16, 0.61, 10.87], [7.44, 1.72, 11.71], [8.96, 5.1, 11.71], [6.57, 6.14, 12.88], [5.16, 3.01, 12.88], [8.96, 5.1, 14.06], [7.44, 1.72, 14.05], [5.16, 0.61, 14.9], [6.63, 4.15, 14.74], [7.39, 6.48, 15.54], [9.0, 3.04, 15.55], [5.11, 5.43, 16.49], [6.63, 2.01, 16.49], [8.98, 0.92, 17.27], [7.43, 4.38, 17.28], [6.65, 6.76, 18.11], [5.07, 3.31, 18.12], [7.42, 2.24, 18.93], [8.98, 5.68, 18.94], [6.63, 4.63, 19.79], [5.08, 1.19, 19.79], [8.98, 3.56, 20.61], [7.41, 0.12, 20.61], [6.64, 2.51, 21.46], [5.07, 5.95, 21.45], [8.94, 1.45, 22.23], [7.46, 4.89, 22.23], [6.67, 0.39, 23.16], [5.04, 3.83, 23.16], [4.36, 0.95, 12.88]], "top_of_the_easiest_route_A": [[2.74, 0.72, 0.0], [4.29, 4.16, 0.0], [0.39, 1.71, 1.16], [1.95, 5.15, 1.16], [4.28, 6.17, 1.78], [2.75, 2.72, 1.78], [2.75, 2.72, 23.99], [4.28, 6.17, 23.99], [1.95, 5.15, 24.6], [0.39, 1.71, 24.6], [7.42, 0.72, 0.0], [8.97, 4.16, 0.0], [5.08, 1.71, 1.16], [6.63, 5.15, 1.16], [8.96, 6.17, 1.78], [7.43, 2.72, 1.78], [7.43, 2.72, 23.99], [8.96, 6.17, 23.99], [6.63, 5.15, 24.6], [5.08, 1.71, 24.6], [1.98, 0.39, 2.6], [0.36, 3.83, 2.6], [4.25, 1.44, 3.54], [2.77, 4.89, 3.54], [0.39, 5.95, 4.31], [1.95, 2.51, 4.31], [2.73, 0.12, 5.16], [4.3, 3.56, 5.16], [1.94, 4.63, 5.97], [0.4, 1.19, 5.97], [2.73, 2.24, 6.83], [4.29, 5.68, 6.82], [0.39, 3.3, 7.64], [1.95, 6.75, 7.64], [2.73, 4.38, 8.49], [4.29, 0.91, 8.47], [0.42, 5.43, 9.3], [1.93, 2.02, 9.29], [2.76, 6.5, 10.2], [4.3, 3.0, 10.17], [1.95, 4.06, 10.99], [0.39, 0.66, 11.02], [2.74, 1.7, 11.72], [4.33, 5.0, 11.67], [3.43, 6.9, 12.88], [0.37, 2.7, 12.88], [4.34, 5.0, 14.1], [2.75, 1.7, 14.04], [0.4, 0.66, 14.75], [1.95, 4.06, 14.77], [2.76, 6.5, 15.57], [4.3, 3.0, 15.6], [0.43, 5.44, 16.47], [1.93, 2.02, 16.47], [4.29, 0.91, 17.3], [2.74, 4.38, 17.28], [1.96, 6.75, 18.13], [0.39, 3.31, 18.12], [2.73, 2.24, 18.94], [4.29, 5.68, 18.94], [1.95, 4.63, 19.79], [0.4, 1.19, 19.8], [4.3, 3.56, 20.61], [2.73, 0.12, 20.61], [1.95, 2.51, 21.46], [0.39, 5.95, 21.46], [4.26, 1.44, 22.23], [2.77, 4.89, 22.23], [1.98, 0.39, 23.16], [0.36, 3.83, 23.17], [6.66, 0.39, 2.6], [5.04, 3.83, 2.6], [8.94, 1.45, 3.54], [7.46, 4.89, 3.54], [5.07, 5.95, 4.31], [6.64, 2.51, 4.31], [7.41, 0.12, 5.15], [8.98, 3.56, 5.15], [6.63, 4.63, 5.97], [5.08, 1.19, 5.97], [7.43, 2.24, 6.81], [8.98, 5.68, 6.83], [5.06, 3.3, 7.63], [6.64, 6.75, 7.65], [7.42, 4.37, 8.49], [8.98, 0.92, 8.49], [5.09, 5.43, 9.26], [6.6, 1.99, 9.23], [7.37, 6.51, 10.2], [9.03, 3.04, 10.15], [6.59, 4.2, 11.0], [5.08, 0.71, 10.96], [7.35, 1.92, 11.61], [8.87, 5.06, 11.67], [6.6, 6.14, 12.88], [5.07, 2.72, 12.89], [8.88, 5.06, 14.09], [7.35, 1.92, 14.16], [5.08, 0.71, 14.81], [6.6, 4.2, 14.77], [7.37, 6.52, 15.57], [9.03, 3.05, 15.61], [5.1, 5.44, 16.51], [6.6, 1.99, 16.54], [8.98, 0.92, 17.28], [7.42, 4.37, 17.28], [6.64, 6.75, 18.12], [5.06, 3.31, 18.13], [7.43, 2.24, 18.95], [8.98, 5.68, 18.93], [6.63, 4.63, 19.79], [5.08, 1.19, 19.8], [8.98, 3.56, 20.62], [7.41, 0.12, 20.62], [6.64, 2.51, 21.46], [5.08, 5.95, 21.46], [8.94, 1.45, 22.23], [7.46, 4.89, 22.23], [6.67, 0.39, 23.17], [5.04, 3.83, 23.17], [5.8, -0.45, 12.88]]}, "run_times": ["search for forms and paths on the learned potential PET-MAD, 39 runs (95 to 121 atoms): 2 to 1,456 s each on 8 vCPUs (AMD EPYC, AMD EPYC 9755, Intel Xeon).", "search for forms and paths on the learned potential PET-MAD, 3 runs (119 to 121 atoms): 42 to 3,633 s each on 16 vCPUs (AMD EPYC 9755, Intel Xeon).", "force constants on the learned potential PET-MAD, from which DFT's optimiser starts, 27 runs (119 to 121 atoms): 36 to 300 s each on 8 vCPUs (AMD EPYC, AMD EPYC 9755, Intel Xeon).", "r²SCAN relaxations of forms, paths and saddles in the DFT code, 39 runs (119 to 121 atoms): 11 to 173 s each on one H100.", "r²SCAN single point, with a search for lower electronic states, in the DFT code, 21 runs (119 to 121 atoms): 40 to 56 s each on one H100.", "PBEsol stresses of the perfect crystal, for its lattice, in the DFT code (2 atoms): 13 s on 16 vCPUs (AMD EPYC).", "PBEsol single point, with a search for lower electronic states, in the DFT code, 10 runs (119 to 121 atoms): 21 to 32 s each on one H100.", "RPBE stresses of the perfect crystal, for its lattice, in the DFT code (2 atoms): 13 s on 16 vCPUs (AMD EPYC).", "RPBE single point, with a search for lower electronic states, in the DFT code, 10 runs (119 to 121 atoms): 22 to 29 s each on one H100.", "r²SCAN single point, with a search for lower electronic states, in the DFT code (120 atoms): 45 s on one H200.", "r²SCAN relaxations of forms, paths and saddles in the DFT code, 9 runs (95 to 97 atoms): 210 to 1,091 s each on 8 vCPUs (AMD EPYC 9755, Intel Xeon 6975P-C).", "r²SCAN single point, with a search for lower electronic states, in the DFT code, 9 runs (95 to 97 atoms): 676 to 1,368 s each on 8 vCPUs (AMD EPYC, AMD EPYC 9755, Intel Xeon).", "PBEsol single point, with a search for lower electronic states, in the DFT code, 7 runs (95 to 97 atoms): 264 to 459 s each on 8 vCPUs (AMD EPYC, AMD EPYC 9755).", "RPBE single point, with a search for lower electronic states, in the DFT code, 7 runs (95 to 97 atoms): 291 to 627 s each on 8 vCPUs (AMD EPYC, AMD EPYC 9755, Intel Xeon)."]}